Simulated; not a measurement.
{"formula": "LaZrSe3", "space_group": "Cmcm", "property": "band gap", "method": {"name": "HSE06, without phonons or spin–orbit coupling", "program": "dft", "known_error": "In our tests HSE06 closed several narrow gaps, of up to 0.3 eV, and an optical one of 0.75 eV. A zero can also be false where the real crystal has a lower symmetry."}, "notes": ["The calculation keeps the crystal's symmetry, so it could miss a gap that needs orbitals or charges to order, or atoms to pair."], "values": {"band_gap_eV": 0.0}, "structure": {"cell": {"a": 3.969, "b": 12.691, "c": 9.904}, "sites": [["La", "4c", 0, 0.2472, 0.25], ["Zr", "4a", 0, 0, 0], ["Se", "4c", 0, 0.9277, 0.25], ["Se", "8f", 0, 0.3591, 0.558]], "relaxed_in": "r²SCAN+rVV10", "starting_structure": "a calculated one from the Open Quantum Materials Database"}, "ground_state": {"method": "r²SCAN+rVV10", "program": "dft", "energy_above_hull_meV_per_atom": 48, "band_gap_eV": 0.0, "magnetic_order": "none"}, "run_times": {"this_property": ["HSE06 single point with band energies (10 atoms, 81 k-points, bands at 9 k-points): 33 s on 16 vCPUs (AMD EPYC)."]}}